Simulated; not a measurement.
{"formula": "Sc2RuAl3", "space_group": "P6_3/mmc", "property": "orbital make-up of the electronic states", "method": {"name": "r²SCAN, with Löwdin's projections of the states", "program": "our DFT code", "known_error": "In our tests on 61 crystals, our DFT code and VASP agreed within 0.05 eV on a centre and 1 point on a share nine times in ten, but another choice of orbitals often changes a share by 10 to 60% of itself, and typically moves a centre by 0.1 eV, or by 0.3 for an early metal's d and 0.7 for a metal's p."}, "notes": ["Our DFT code projects the states on free atoms' orbitals, made orthogonal by Löwdin's method, and our own script averages over energy, so counts and shares are approximate.", "A shell's centre is the mean energy of the middle 80% of its filled states, over all its element's atoms, and its marks are the means around their 10% and 90% points. Its count includes its share of the bonds, so a formally empty shell has one too.", "Energies are from the Fermi level, and states are counted down to −12 eV, or −17 for Sc 3d and Al 3p. A shell may have gaps between its marks, so its centre is a mean and needn't be a level. Weight in a distant band can pull a mark far out, and the centre too.", "Densities of states are of both spins, and are converged to about 5%, except beside narrow peaks and in dips. Those at the Fermi level are averaged over about 0.1 eV, so beside a steep edge they take in its tail.", "The rest of the states lies in shells that aren't named, such as most elements' outer s, or in no orbital, as between the atoms. Most metals' empty p shells aren't projected on, so their neighbours' counts and shares take in part of that weight.", "The d shell of Sc is wide enough to take in part of the neighbours' states, so its weight in the filled states and at the Fermi level can be too high."], "caution": "The crystal's structure or ground state is in some doubt; see the notes after the results.", "structure": {"cell": {"a": 5.276, "c": 8.539}, "sites": [["Sc", "4f", "1/3", "2/3", 0.0549], ["Ru", "2a", 0, 0, 0], ["Al", "6h", 0.8353, 0.6706, 0.25]], "relaxed_in": "r²SCAN", "starting_structure": "a calculated one from the Materials Project"}, "values": {"filled_shells": {"Sc 3d": {"electrons_per_atom": 1.8, "centre_eV": -1.71, "lower_mark_eV": -4.5, "upper_mark_eV": -0.3}, "Ru 4d": {"electrons_per_atom": 7.6, "centre_eV": -2.2, "lower_mark_eV": -3.9, "upper_mark_eV": -0.9}, "Al 3p": {"electrons_per_atom": 2.4, "centre_eV": -3.11, "lower_mark_eV": -6.8, "upper_mark_eV": -0.6}}, "states_at_the_fermi_level_per_eV_per_atom": 0.63, "mean_states_per_eV_per_atom_in_ranges_from_the_fermi_level": {"−1.5 to 0 eV": 0.61, "−0.3 to 0 eV": 0.54, "0 to 0.3 eV": 0.52, "0 to 1.5 eV": 0.7}, "shares_at_the_fermi_level_percent": {"Sc 3d": 49, "Al 3p": 24, "Ru 4d": 16, "the rest": 11}, "states_at_the_fermi_level_per_eV_per_atom_of_its_element": {"Sc 3d": 0.93, "Ru 4d": 0.62, "Al 3p": 0.31}}, "ground_state": {"method": "r²SCAN", "program": "our DFT code", "energy_above_hull_meV_per_atom": 0, "magnetic_order": "ferromagnetic", "kind_of_order_is_decided_in_this_method": false}, "notes_on_the_results": {"notes": ["Within 1.5 eV of the Fermi level the density of states, per eV and atom and averaged over about 0.1 eV, is highest (1.27) at +0.80 eV. It stays above half of that from +0.58 to +1.28 eV. Within 1.5 eV of the Fermi level it is lowest (0.29) at +0.35 eV.", "The remaining notes are on the crystal's structure and ground state.", "The magnetic order is undecided, since the lowest states are too close to rank with confidence. DFT often gives a metal weak moments that the real one lacks, so this one's may not be real."]}, "run_times": {"this_property": ["Our DFT code, r²SCAN single point with density of states, 3 runs (12 atoms, 1,800-point k-mesh for the density of states, spin-polarised): from 16 s to 1.8 min (both of those: 256 k-points) on 16 vCPUs, summing to 2.6 min."]}}